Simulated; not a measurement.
{"molecule": "HfCp(NMe2)", "what": "The cross section and rate for the ionisation of (cyclopentadienyl)(dimethylamido)hafnium by electrons, with its polarisability, in the gas", "formula": "C7H11HfN", "ligands": {"Cp": "cyclopentadienyl", "NMe2": "dimethylamido"}, "about": "Each species is calculated as one molecule in vacuum, in its lowest form found. Molecules are chosen to fill series, and some have never been made.", "series": ["The ions of MCp(NMe2), in the gas", "The ions of Hf(NMe2)X, in the gas", "The ions of HfCpX, in the gas", "The ions of HfCp₂₋ₙ(NMe2)ₙ, in the gas", "The ions of HfCp(NMe2)ₙ, in the gas"], "method": {"structure": "The lowest form found of the neutral, a singlet, from starts that the learned potential OrbMol-v2 proposed. It was relaxed in ωB97X-D3(BJ), in PySCF.", "cross_section": "The binary-encounter-Bethe (BEB) model of Kim and Rudd (Phys. Rev. A 50, 3954), a formula with no fitted constant, on the binding and kinetic energies of Hartree–Fock orbitals from PySCF 2.15.1. Those are in def2-TZVP. The level with the largest share (96%) of the orbital that ωB97X-D3(BJ)'s ion lacks is moved to ωB97M-V's vertical ionisation energy, as is any that lies above that, and the others keep Hartree–Fock's energies, which are often too deep. The rates depend strongly on those levels, so they're rougher than the peak. It's the total over all the ions that a collision gives, but leaves out excitation followed by autoionisation. Orbitals of like energies are listed together. Atoms beyond Ne have that basis uncontracted, and SBKJC core potentials, after Huo and Kim (Chem. Phys. Lett. 319, 576). Ionisation from those cores is left out.", "on_G₀W₀'s_levels": "The same sum, on ωB97X-D3(BJ)'s orbitals in that basis, with their binding energies from PySCF's G₀W₀ (density-fitted, by analytic continuation), and with no level moved. Each estimates a band of the photoelectron spectrum, without spin–orbit coupling, though beyond about 20 eV a real band often breaks up into satellites. Levels that DFT puts deeper than 40 eV only keep DFT's energies, and are marked so. A level's make-up is Löwdin's, in the free atoms' orbitals. Each spin has levels of its own, which only roughly stand for the ion's multiplets.", "dipole_and_polarisability": "ωB97M-V without its VV10 term, in PySCF, with all electrons in x2c-TZVPPall and diffuse functions. The polarisability is the electronic part alone, from the dipole in small static fields."}, "checks_against_measurements": ["On 1 measured peak cross section of a transition metal's compound, BEB on Hartree–Fock's levels is off by 0.30 Å² (2.0%), but that is too few to judge. BEB on G₀W₀'s levels is off by 9.7%.", "The rates, and the cross sections away from the peak, aren't checked.", "On 23 measured first photoelectron bands of transition metals' compounds (mostly closed shells), G₀W₀ is off by a mean of 0.25 eV (2.6%) and at most 0.7 eV, which passes the limit of 5% that was set beforehand. Their deeper levels aren't checked.", "On 16 measured polarisabilities (of hydrides, halides, three metallocenes and OsO4), ωB97M-V is off by a mean of 0.31 Å³ (3.6%), which passes the limit of 6% that was set beforehand, as do its trends. It had no case like this one, so this counts as unchecked."], "doubts": ["Some of these results are doubtful; see the notes after them."], "vertical_ionisation_energy_eV": {"ωB97M-V": 6.13, "PBE0-D3(BJ)": 6.03, "r²SCAN-D4": 6.13, "B2GP-PLYP-D3(BJ)": 5.96, "CCSD(T)": 6.08}, "Hartree–Fock_orbitals_[binding_eV,kinetic_eV,electrons]": [[6.3, 22.7, 2, "moved to the ionisation energy"], [8.7, 35.2, 2], [9.2, 28.9, 2], [9.5, 31.3, 2], [11.9, 42.0, 2], [13.5, 33.8, 2], [14.3, 27.3, 2], [14.4, 36.7, 4], [14.8, 25.3, 2], [15.1, 34.2, 4], [15.8, 33.7, 2], [16.4, 25.7, 2], [16.8, 28.1, 2], [19.3, 25.9, 2], [20.2, 35.6, 4], [22.0, 39.8, 2], [25.4, 36.6, 2], [26.3, 41.3, 4], [31.4, 46.4, 2], [32.0, 38.9, 2], [43.1, 44.3, 2], [44.0, 42.5, 4], [80.3, 33.1, 2], [305.8, 435.9, 14], [422.0, 601.9, 2]], "BEB_cross_section_Å²": {"8 eV": 1.0, "10 eV": 2.38, "12 eV": 4.12, "15 eV": 6.61, "20 eV": 11.5, "30 eV": 18.4, "50 eV": 23.6, "70 eV": 24.5, "100 eV": 23.5, "200 eV": 18.3, "500 eV": 10.6, "1000 eV": 6.43}, "its_peak": {"eV": 68, "Å²": 24.5}, "BEB_rate_coefficient_for_Maxwellian_electrons_m³_per_s": {"kT = 2 eV": {"value": 2.8e-15, "with_the_methods'_highest_and_lowest_ionisation_energies": [2.8e-15, 3.1e-15]}, "kT = 3 eV": {"value": 1.3e-14, "with_the_methods'_highest_and_lowest_ionisation_energies": [1.3e-14, 1.3e-14]}, "kT = 5 eV": {"value": 5.3e-14, "with_the_methods'_highest_and_lowest_ionisation_energies": [5.3e-14, 5.5e-14]}, "kT = 10 eV": {"value": 2.1e-13, "with_the_methods'_highest_and_lowest_ionisation_energies": [2.1e-13, 2.1e-13]}}, "on_G₀W₀'s_levels": {"G₀W₀_levels_[binding_eV,kinetic_eV,electrons,make-up]": [[5.9, 21.3, 2, "47% Hf 5d, 47% Hf 6s"], [8.1, 38.6, 2, "60% N 2p"], [9.2, 30.6, 4, "82% C 2p"], [10.9, 43.5, 2, "44% N 2p, 23% C 2p"], [12.8, 34.0, 2, "52% C 2p, 33% H 1s"], [13.2, 37.2, 4, "78% C 2p"], [13.5, 27.1, 4, "72% C 2p, 22% H 1s"], [13.8, 35.1, 4, "70% C 2p, 27% H 1s"], [14.7, 35.0, 2, "48% C 2p, 29% N 2p"], [15.3, 27.1, 4, "51% C 2p, 24% H 1s"], [17.6, 26.3, 2, "56% C 2p, 30% H 1s"], [18.0, 36.5, 4, "49% C 2p, 25% C 2s"], [19.6, 40.8, 2, "32% H 1s, 22% C 2p"], [22.5, 37.9, 2, "48% C 2s, 32% H 1s"], [22.6, 42.0, 4, "54% C 2s, 29% C 2p"], [26.7, 47.2, 2, "38% N 2s, 31% C 2s"], [27.0, 39.4, 2, "59% C 2s, 23% C 2p"], [40.4, 43.3, 6, "98% Hf 5p", "DFT's"], [72.7, 33.6, 2, "98% Hf 5s", "DFT's"], [279.9, 435.5, 14, "99% C 1s", "DFT's"], [391.2, 601.4, 2, "100% N 1s", "DFT's"]], "BEB_cross_section_Å²": {"8 eV": 1.25, "10 eV": 2.92, "12 eV": 4.85, "15 eV": 7.99, "20 eV": 13.7, "30 eV": 21.4, "50 eV": 26.9, "70 eV": 27.6, "100 eV": 26.3, "200 eV": 20.3, "500 eV": 11.7, "1000 eV": 7.05}, "its_peak": {"eV": 66, "Å²": 27.6}, "BEB_rate_coefficient_for_Maxwellian_electrons_m³_per_s": {"kT = 2 eV": 3.5e-15, "kT = 3 eV": 1.5e-14, "kT = 5 eV": 6.3e-14, "kT = 10 eV": 2.4e-13}, "agreement": "Its first level, at 5.92 eV, is 2% below ωB97M-V's vertical ionisation energy without its spin–orbit shift. Its peak is 13% above that on Hartree–Fock's levels, and its rate at kT = 3 eV is 21% above theirs."}, "in_ωB97M-V": {"dipole_moment_D": 0.46, "mean_polarisability_Å³": 22.1}, "atoms_in_ωB97X-D3(BJ)_Å": "Hf 0.000 0.000 0.000; C -1.543 2.007 0.252; C -1.104 1.995 -1.098; C -1.651 0.847 -1.724; C -2.426 0.151 -0.761; C -2.366 0.873 0.455; H -1.304 2.766 0.997; H -0.473 2.747 -1.573; H -1.514 0.558 -2.766; H -2.985 -0.769 -0.932; H -2.857 0.598 1.388; C 2.828 -0.488 1.178; N 1.684 -1.046 0.479; C 1.894 -2.446 0.156; H 3.020 -1.019 2.132; H 3.750 -0.555 0.567; H 2.665 0.575 1.418; H 1.024 -2.864 -0.377; H 2.781 -2.586 -0.493; H 2.048 -3.055 1.069", "notes_on_the_results": {"doubts": ["In ωB97M-V, HfCp(NMe2) is a mixture of spins (⟨S²⟩ is 0.33, against 0.00 for a pure singlet), and no energy is corrected for that."]}, "run_times": ["ωB97X-D3(BJ) relaxations of a neutral species, with its vibrations, and its single points in four functionals and with spin–orbit coupling, and its ions at that structure, its Hartree–Fock orbitals and its dipole in small fields, in PySCF (20 atoms): 1,691 s on 16 vCPUs (Intel Xeon).", "ωB97X-D3(BJ) single points of a neutral and its cation, with the neutral's Hartree–Fock orbitals and G0W0 levels, in PySCF (20 atoms): 448 s on 16 vCPUs (AMD EPYC)."]}